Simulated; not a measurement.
{"material": "amorphous Ta₀.₇Y₀.₃O₂.₂ on SiGe", "family": "amorphous insulators on silicon, germanium and other cubic channels", "design": {"channel": "SiGe", "host": "Ta", "guest": "Y", "share": 0.3, "nitrogen": 0}, "what": "one periodic stack of amorphous Ta₀.₇Y₀.₃O₂.₂ and SiGe(001), with two interfaces", "formula": "Ta25Y11Ge44O95Si44", "method": "A stack is periodic, with two abrupt interfaces on SiGe(001), and has no native oxide, interlayer, hydrogen or fixed charge. The insulator has just enough extra anions to take the electrons of the faces' cut bonds. The channel is an unstrained, ordered cell of eight atoms, and not a random alloy. The insulator was melted and quenched between the faces by the learned potential PET-MAD, with every mass set to 25 u, under restraints that keep the channel whole, its back bonds free of anions, the anions apart and the film unpolarised. Then r²SCAN relaxed it for up to about eight steps at one k-point, with the channel's inner planes held, and lined up the two sides by the potentials at their atoms. The insulator's edges are medians over 6 cells of the glass alone, which PET-MAD quenched and r²SCAN relaxed. They are from PBE0 with 1/ε∞ of exact exchange, in one snapshot of PET-MAD's zero-point and 300 K vibrations. The channel's edges are HSE06's at r²SCAN's lattice, with the valence edge raised as spin–orbit coupling raises r²SCAN's. The code is our DFT code, but for the channel's lattice and spin–orbit shift and the glass's ε∞, which are VASP's.", "check_against_measurements": {"summary": "This method failed its check, against internal photoemission from one group on 12 channels and photoemission from seven groups on silicon. Between channels, a change in the insulator's conduction edge over the channel's valence edge was 0.68 eV off (root mean square), where 0.5 was allowed and predicting no change gives 0.70. A change of insulator was 0.69 eV off for electrons, against 0.64, and 0.87 for holes, against 0.92. Without silica, both were about twice as far off as predicting no change. Against internal photoemission, the conduction edges of insulators other than silica lay 0.5 eV too low on silicon, on average, and 0.5 eV too high on germanium. Barriers for holes were 0.7 eV too high on average, and Al₂O₃'s and HfO₂'s on silicon 0.9 to 2.3 eV too high. Nine of the alloy channels weren't compared, SiGe among them. The channel's gap, which the barrier for electrons subtracts, is unchecked, as are the density, the permittivity and the bonds.", "properties": {}}, "caveats": ["The potential feels no long-range field, and it sets where the ions near the interface end up, and so the interface's dipole. Melting eight pairs again in r²SCAN moved their mean barriers by up to 0.7 eV, and the standard errors leave that out.", "A stack has a gap if r²SCAN gives it over 0.3 eV at its one k-point. The others are averaged in, and the mean is unsound if they are the majority.", "By our own rule, a cell is partly crystallised if its cations' strongest Bragg peak is over half a perfect crystal's. Glassy ones have 0.15 to 0.4 of it, and some lie between.", "The hybrid's gaps of these glasses can miss those of real films by about 2 eV either way. Silica's is 9.9 eV against a measured 8.9 (Afanas'ev and Stesmans, 2000)."], "this_stack": {"electron_barrier_ev": 1.744, "hole_barrier_ev": 3.228, "r2scan_gap_at_one_k_point_ev": 1.111}, "mean_of_all_stacks": {"electron_barrier_ev": 1.37, "hole_barrier_ev": 3.604, "percent_with_a_gap": 100.0}, "partly_crystallised": false, "strongest_bragg_peak_of_the_cations": 0.266, "mean_atom_of_the_channel_faces": {"bonds_to_insulator_anions": 2.0, "bonds_to_insulator_cations": 0.0, "bonds_along_the_face": 0.0, "share_with_under_four_bonds": 0.0}, "largest_force_left_ev_angstrom": 0.08, "quench_ps": 13.8, "structure_from_learned_potential": {"lattice_angstrom": [[11.106, 0.0, 0.0], [0.0, 11.106, 0.0], [0.0, 0.0, 32.181]], "sites_fractional": [["Si", 0.9838, 0.9666, 0.429], ["Ge", 0.2676, 0.2692, 0.4262], ["Si", 0.9831, 0.4834, 0.448], ["Ge", 0.2677, 0.7764, 0.4259], ["Si", 0.481, 0.9743, 0.4296], ["Ge", 0.774, 0.2798, 0.4308], ["Si", 0.4835, 0.4712, 0.4311], ["Ge", 0.7613, 0.7718, 0.4336], ["Si", 0.1115, 0.3856, 0.3933], ["Ge", 0.3836, 0.1224, 0.3871], ["Si", 0.1186, 0.8732, 0.3829], ["Ge", 0.3847, 0.621, 0.3897], ["Si", 0.6232, 0.3773, 0.3868], ["Ge", 0.8877, 0.1262, 0.3912], ["Si", 0.6223, 0.8743, 0.3876], ["Ge", 0.8854, 0.6214, 0.3959], ["Si", 0.0058, 0.2536, 0.3469], ["Ge", 0.2475, 0.0034, 0.3442], ["Si", 0.9984, 0.741, 0.3452], ["Ge", 0.2435, 0.5026, 0.3476], ["Si", 0.5061, 0.2486, 0.3445], ["Ge", 0.7487, 0.006, 0.3468], ["Si", 0.5033, 0.7482, 0.3452], ["Ge", 0.7524, 0.5072, 0.3473], ["Si", 0.1223, 0.125, 0.302], ["Ge", 0.3778, 0.375, 0.302], ["Si", 0.1223, 0.625, 0.302], ["Ge", 0.3778, 0.875, 0.302], ["Si", 0.6223, 0.125, 0.302], ["Ge", 0.8778, 0.375, 0.302], ["Si", 0.6223, 0.625, 0.302], ["Ge", 0.8778, 0.875, 0.302], ["Si", 0.0027, 0.0, 0.2588], ["Ge", 0.2472, 0.25, 0.2588], ["Si", 0.0027, 0.5, 0.2588], ["Ge", 0.2472, 0.75, 0.2588], ["Si", 0.5027, 0.0, 0.2588], ["Ge", 0.7472, 0.25, 0.2588], ["Si", 0.5027, 0.5, 0.2588], ["Ge", 0.7472, 0.75, 0.2588], ["Si", 0.1223, 0.375, 0.2157], ["Ge", 0.3778, 0.125, 0.2157], ["Si", 0.1223, 0.875, 0.2157], ["Ge", 0.3778, 0.625, 0.2157], ["Si", 0.6223, 0.375, 0.2157], ["Ge", 0.8778, 0.125, 0.2157], ["Si", 0.6223, 0.875, 0.2157], ["Ge", 0.8778, 0.625, 0.2157], ["Si", 0.0027, 0.25, 0.1726], ["Ge", 0.2472, 0.0, 0.1726], ["Si", 0.0027, 0.75, 0.1726], ["Ge", 0.2472, 0.5, 0.1726], ["Si", 0.5027, 0.25, 0.1726], ["Ge", 0.7472, 0.0, 0.1726], ["Si", 0.5027, 0.75, 0.1726], ["Ge", 0.7472, 0.5, 0.1726], ["Si", 0.1223, 0.125, 0.1294], ["Ge", 0.3778, 0.375, 0.1294], ["Si", 0.1223, 0.625, 0.1294], ["Ge", 0.3778, 0.875, 0.1294], ["Si", 0.6223, 0.125, 0.1294], ["Ge", 0.8778, 0.375, 0.1294], ["Si", 0.6223, 0.625, 0.1294], ["Ge", 0.8778, 0.875, 0.1294], ["Si", 0.9969, 0.0075, 0.0869], ["Ge", 0.254, 0.2471, 0.0864], ["Si", 0.0071, 0.499, 0.0867], ["Ge", 0.2455, 0.751, 0.0858], ["Si", 0.5031, 0.0042, 0.0849], ["Ge", 0.7483, 0.2484, 0.0826], ["Si", 0.5066, 0.498, 0.0855], ["Ge", 0.7478, 0.7502, 0.0871], ["Si", 0.1281, 0.3727, 0.045], ["Ge", 0.3948, 0.1411, 0.04], ["Si", 0.1165, 0.8831, 0.0464], ["Ge", 0.3808, 0.6276, 0.0447], ["Si", 0.6312, 0.3813, 0.0387], ["Ge", 0.88, 0.1246, 0.0378], ["Si", 0.6227, 0.8754, 0.0437], ["Ge", 0.8967, 0.6386, 0.0468], ["Si", 0.0289, 0.2406, 0.9997], ["Ge", 0.2324, 0.0262, 0.0076], ["Si", 0.9916, 0.7787, 0.0001], ["Ge", 0.2664, 0.4869, 0.0016], ["Si", 0.4953, 0.289, 0.9911], ["Ge", 0.7649, 0.9705, 0.9965], ["Si", 0.5252, 0.727, 0.0031], ["Ge", 0.7595, 0.5344, 0.0016], ["O", 0.901, 0.539, 0.6617], ["O", 0.9263, 0.3207, 0.8689], ["O", 0.6921, 0.6554, 0.6324], ["O", 0.2225, 0.5169, 0.9496], ["Ta", 0.5957, 0.8732, 0.8024], ["O", 0.6687, 0.1756, 0.6608], ["O", 0.1084, 0.6979, 0.8315], ["O", 0.5226, 0.2946, 0.7205], ["O", 0.5416, 0.0263, 0.474], ["O", 0.387, 0.3872, 0.9818], ["O", 0.2524, 0.2777, 0.9248], ["O", 0.4972, 0.5993, 0.5744], ["Ta", 0.3351, 0.432, 0.9071], ["O", 0.1075, 0.8731, 0.7672], ["Ta", 0.8222, 0.0722, 0.7625], ["O", 0.0855, 0.2922, 0.6667], ["Ta", 0.8846, 0.5306, 0.7192], ["O", 0.6547, 0.0895, 0.5624], ["O", 0.3694, 0.091, 0.5787], ["Ta", 0.6086, 0.3335, 0.8906], ["O", 0.9046, 0.6633, 0.5919], ["Ta", 0.288, 0.1856, 0.5321], ["O", 0.5077, 0.4617, 0.6643], ["O", 0.6908, 0.8951, 0.8473], ["Ta", 0.3513, 0.9245, 0.8482], ["O", 0.4657, 0.7463, 0.9584], ["O", 0.8112, 0.6276, 0.8501], ["O", 0.2077, 0.2969, 0.5617], ["O", 0.1855, 0.0475, 0.5336], ["O", 0.8379, 0.7047, 0.7138], ["O", 0.06, 0.781, 0.6856], ["O", 0.515, 0.5033, 0.9193], ["O", 0.0684, 0.9901, 0.469], ["O", 0.0955, 0.2558, 0.7904], ["O", 0.1968, 0.758, 0.4755], ["O", 0.099, 0.0762, 0.885], ["O", 0.9832, 0.5585, 0.8949], ["Ta", 0.9655, 0.6197, 0.8148], ["Y", 0.621, 0.6128, 0.5204], ["O", 0.6434, 0.1869, 0.8682], ["O", 0.3622, 0.2858, 0.8009], ["Y", 0.5259, 0.1803, 0.7829], ["O", 0.8375, 0.562, 0.9518], ["O", 0.3396, 0.6179, 0.8915], ["Ta", 0.6511, 0.5662, 0.8052], ["O", 0.6636, 0.424, 0.8438], ["O", 0.2766, 0.8905, 0.6427], ["O", 0.7507, 0.3687, 0.925], ["O", 0.2884, 0.5208, 0.7853], ["Y", 0.045, 0.9234, 0.8385], ["O", 0.014, 0.7997, 0.5328], ["O", 0.4184, 0.7042, 0.6522], ["O", 0.7054, 0.227, 0.4804], ["O", 0.0719, 0.7221, 0.9646], ["O", 0.6624, 0.9853, 0.7648], ["O", 0.7442, 0.4225, 0.7117], ["Y", 0.906, 0.3206, 0.8001], ["Ta", 0.227, 0.1124, 0.9174], ["Ta", 0.2635, 0.9921, 0.7478], ["Ta", 0.505, 0.6732, 0.903], ["Ta", 0.8396, 0.6873, 0.9044], ["Y", 0.0545, 0.254, 0.6045], ["O", 0.3739, 0.887, 0.4459], ["O", 0.4097, 0.0642, 0.7455], ["O", 0.4678, 0.8455, 0.8853], ["Ta", 0.7397, 0.0933, 0.6153], ["O", 0.7006, 0.7447, 0.4822], ["O", 0.7815, 0.9409, 0.6297], ["O", 0.461, 0.2358, 0.5199], ["O", 0.9853, 0.3214, 0.9601], ["Ta", 0.2219, 0.3716, 0.8041], ["O", 0.0382, 0.4697, 0.8137], ["O", 0.5489, 0.2463, 0.9477], ["O", 0.5455, 0.5148, 0.4726], ["O", 0.3776, 0.377, 0.4417], ["O", 0.1179, 0.0658, 0.6113], ["Ta", 0.2485, 0.9794, 0.5951], ["Ta", 0.9662, 0.8094, 0.7405], ["Ta", 0.5307, 0.6055, 0.6297], ["O", 0.2296, 0.3467, 0.7358], ["O", 0.543, 0.5064, 0.7687], ["Ta", 0.0903, 0.2553, 0.7221], ["O", 0.8757, 0.8546, 0.9826], ["O", 0.6985, 0.0071, 0.9502], ["O", 0.6528, 0.7261, 0.78], ["O", 0.9293, 0.1803, 0.7351], ["O", 0.6799, 0.7262, 0.9147], ["O", 0.4413, 0.3303, 0.8775], ["Y", 0.2422, 0.7036, 0.7718], ["O", 0.8755, 0.3839, 0.4545], ["O", 0.1622, 0.0961, 0.7186], ["O", 0.2275, 0.4249, 0.8622], ["O", 0.9739, 0.4345, 0.5843], ["O", 0.5578, 0.6427, 0.8479], ["O", 0.6371, 0.6355, 0.9986], ["O", 0.9827, 0.4013, 0.7344], ["O", 0.2416, 0.0033, 0.8082], ["Y", 0.5968, 0.0114, 0.8942], ["O", 0.9486, 0.8062, 0.8908], ["Y", 0.1509, 0.6812, 0.9045], ["O", 0.1714, 0.6577, 0.6193], ["Ta", 0.6349, 0.3413, 0.6795], ["O", 0.0343, 0.5361, 0.4903], ["O", 0.2407, 0.8434, 0.5577], ["Ta", 0.5942, 0.1436, 0.5108], ["O", 0.1252, 0.1386, 0.9823], ["O", 0.8691, 0.8894, 0.4443], ["O", 0.2414, 0.2131, 0.4769], ["O", 0.7494, 0.5068, 0.5512], ["O", 0.7129, 0.3969, 0.6277], ["Ta", 0.9116, 0.4066, 0.9159], ["Ta", 0.1371, 0.881, 0.5105], ["O", 0.8772, 0.9446, 0.7231], ["Y", 0.8652, 0.7631, 0.6479], ["O", 0.8177, 0.5244, 0.7809], ["Ta", 0.2295, 0.7338, 0.6661], ["O", 0.2168, 0.8565, 0.8749], ["O", 0.4991, 0.0179, 0.8256], ["O", 0.9085, 0.7904, 0.7966], ["O", 0.3632, 0.0698, 0.886], ["O", 0.2714, 0.9856, 0.9566], ["O", 0.731, 0.2119, 0.7785], ["O", 0.2668, 0.6143, 0.7075], ["O", 0.9106, 0.0522, 0.8093], ["O", 0.8734, 0.1736, 0.6028], ["Ta", 0.8284, 0.5048, 0.6014], ["O", 0.4083, 0.8159, 0.8031], ["Y", 0.064, 0.6149, 0.5576], ["Y", 0.3893, 0.4575, 0.7277], ["O", 0.2908, 0.8427, 0.7221], ["O", 0.0204, 0.6316, 0.7542]]}, "structure_after_r2scan": {"lattice_angstrom": [[11.106, 0.0, 0.0], [0.0, 11.106, 0.0], [0.0, 0.0, 32.181]], "sites_fractional": [["Si", 0.9787, 0.9663, 0.4278], ["Ge", 0.2688, 0.2694, 0.4267], ["Si", 0.9821, 0.4823, 0.446], ["Ge", 0.2639, 0.7757, 0.4237], ["Si", 0.4785, 0.9717, 0.4266], ["Ge", 0.7708, 0.2808, 0.4296], ["Si", 0.4825, 0.4718, 0.4297], ["Ge", 0.7559, 0.7711, 0.4325], ["Si", 0.1128, 0.3821, 0.3937], ["Ge", 0.3825, 0.125, 0.3869], ["Si", 0.1157, 0.874, 0.3822], ["Ge", 0.3821, 0.6215, 0.3892], ["Si", 0.6221, 0.3768, 0.3862], ["Ge", 0.8849, 0.1282, 0.3911], ["Si", 0.6209, 0.8716, 0.3861], ["Ge", 0.8836, 0.6227, 0.3963], ["Si", 0.0052, 0.2534, 0.3465], ["Ge", 0.2474, 0.0031, 0.3439], ["Si", 0.9969, 0.7407, 0.3448], ["Ge", 0.2428, 0.5005, 0.3471], ["Si", 0.5058, 0.2487, 0.3438], ["Ge", 0.7484, 0.005, 0.3463], ["Si", 0.501, 0.7471, 0.3442], ["Ge", 0.7528, 0.5066, 0.3469], ["Si", 0.1223, 0.125, 0.302], ["Ge", 0.3778, 0.375, 0.302], ["Si", 0.1223, 0.625, 0.302], ["Ge", 0.3778, 0.875, 0.302], ["Si", 0.6223, 0.125, 0.302], ["Ge", 0.8778, 0.375, 0.302], ["Si", 0.6223, 0.625, 0.302], ["Ge", 0.8778, 0.875, 0.302], ["Si", 0.0027, 0.0, 0.2588], ["Ge", 0.2472, 0.25, 0.2588], ["Si", 0.0027, 0.5, 0.2588], ["Ge", 0.2472, 0.75, 0.2588], ["Si", 0.5027, 0.0, 0.2588], ["Ge", 0.7472, 0.25, 0.2588], ["Si", 0.5027, 0.5, 0.2588], ["Ge", 0.7472, 0.75, 0.2588], ["Si", 0.1223, 0.375, 0.2157], ["Ge", 0.3778, 0.125, 0.2157], ["Si", 0.1223, 0.875, 0.2157], ["Ge", 0.3778, 0.625, 0.2157], ["Si", 0.6223, 0.375, 0.2157], ["Ge", 0.8778, 0.125, 0.2157], ["Si", 0.6223, 0.875, 0.2157], ["Ge", 0.8778, 0.625, 0.2157], ["Si", 0.0027, 0.25, 0.1726], ["Ge", 0.2472, 0.0, 0.1726], ["Si", 0.0027, 0.75, 0.1726], ["Ge", 0.2472, 0.5, 0.1726], ["Si", 0.5027, 0.25, 0.1726], ["Ge", 0.7472, 0.0, 0.1726], ["Si", 0.5027, 0.75, 0.1726], ["Ge", 0.7472, 0.5, 0.1726], ["Si", 0.1223, 0.125, 0.1294], ["Ge", 0.3778, 0.375, 0.1294], ["Si", 0.1223, 0.625, 0.1294], ["Ge", 0.3778, 0.875, 0.1294], ["Si", 0.6223, 0.125, 0.1294], ["Ge", 0.8778, 0.375, 0.1294], ["Si", 0.6223, 0.625, 0.1294], ["Ge", 0.8778, 0.875, 0.1294], ["Si", 0.9958, 0.0066, 0.0869], ["Ge", 0.2529, 0.2464, 0.0865], ["Si", 0.005, 0.4983, 0.0871], ["Ge", 0.2454, 0.7501, 0.0863], ["Si", 0.503, 0.0021, 0.0849], ["Ge", 0.747, 0.2479, 0.0832], ["Si", 0.5035, 0.4993, 0.0856], ["Ge", 0.7467, 0.7495, 0.0868], ["Si", 0.1216, 0.3681, 0.045], ["Ge", 0.3896, 0.1348, 0.0397], ["Si", 0.1133, 0.878, 0.0467], ["Ge", 0.3737, 0.6235, 0.0433], ["Si", 0.6254, 0.3778, 0.0393], ["Ge", 0.8735, 0.1199, 0.0376], ["Si", 0.6183, 0.8708, 0.0427], ["Ge", 0.8926, 0.6336, 0.0459], ["Si", 0.0231, 0.233, 0.0004], ["Ge", 0.2284, 0.018, 0.008], ["Si", 0.9889, 0.7737, 0.0004], ["Ge", 0.2584, 0.4783, 0.0018], ["Si", 0.4867, 0.2837, 0.9937], ["Ge", 0.7619, 0.9624, 0.9962], ["Si", 0.5188, 0.7218, 0.0021], ["Ge", 0.7505, 0.5307, 0.0024], ["O", 0.8852, 0.5158, 0.6626], ["O", 0.9117, 0.3019, 0.8696], ["O", 0.6799, 0.6596, 0.6332], ["O", 0.2126, 0.5044, 0.9494], ["Ta", 0.5763, 0.8496, 0.7976], ["O", 0.655, 0.1762, 0.6526], ["O", 0.0967, 0.6743, 0.8316], ["O", 0.5087, 0.2731, 0.7187], ["O", 0.541, 0.0205, 0.4709], ["O", 0.3758, 0.3762, 0.9821], ["O", 0.2393, 0.2644, 0.9251], ["O", 0.4972, 0.5794, 0.5739], ["Ta", 0.3232, 0.4145, 0.9075], ["O", 0.0998, 0.8483, 0.7686], ["Ta", 0.8056, 0.0453, 0.7622], ["O", 0.0641, 0.2644, 0.6665], ["Ta", 0.8687, 0.509, 0.7201], ["O", 0.6492, 0.0743, 0.5583], ["O", 0.3602, 0.0813, 0.58], ["Ta", 0.597, 0.3054, 0.8931], ["O", 0.8976, 0.6577, 0.5955], ["Ta", 0.2838, 0.1778, 0.5325], ["O", 0.4825, 0.4473, 0.6665], ["O", 0.6805, 0.866, 0.8406], ["Ta", 0.3375, 0.9155, 0.8481], ["O", 0.4559, 0.737, 0.9574], ["O", 0.7943, 0.6062, 0.8503], ["O", 0.2013, 0.2878, 0.5621], ["O", 0.1848, 0.0375, 0.5319], ["O", 0.826, 0.6838, 0.7144], ["O", 0.0521, 0.7589, 0.687], ["O", 0.4967, 0.4898, 0.9203], ["O", 0.0609, 0.9845, 0.4688], ["O", 0.0779, 0.2323, 0.7904], ["O", 0.1965, 0.7553, 0.474], ["O", 0.0808, 0.0569, 0.8865], ["O", 0.9702, 0.5424, 0.8922], ["Ta", 0.9527, 0.5971, 0.8168], ["Y", 0.6178, 0.6128, 0.5197], ["O", 0.636, 0.1584, 0.8731], ["O", 0.3457, 0.2673, 0.7998], ["Y", 0.5087, 0.1616, 0.7819], ["O", 0.8285, 0.5536, 0.9514], ["O", 0.3247, 0.6028, 0.89], ["Ta", 0.6343, 0.5384, 0.8064], ["O", 0.6482, 0.3967, 0.8444], ["O", 0.2661, 0.8748, 0.6416], ["O", 0.7385, 0.3615, 0.9251], ["O", 0.2667, 0.4986, 0.784], ["Y", 0.0329, 0.9035, 0.8387], ["O", 0.0051, 0.7866, 0.5297], ["O", 0.408, 0.6804, 0.6491], ["O", 0.7014, 0.2272, 0.4787], ["O", 0.0675, 0.7143, 0.9648], ["O", 0.6453, 0.9584, 0.7595], ["O", 0.7258, 0.4045, 0.7106], ["Y", 0.8886, 0.2953, 0.8007], ["Ta", 0.2083, 0.0986, 0.9183], ["Ta", 0.2493, 0.9695, 0.7478], ["Ta", 0.4865, 0.6568, 0.9027], ["Ta", 0.8226, 0.6726, 0.9039], ["Y", 0.0442, 0.2437, 0.6026], ["O", 0.3699, 0.8868, 0.4428], ["O", 0.3944, 0.044, 0.7448], ["O", 0.4539, 0.8285, 0.8829], ["Ta", 0.7325, 0.0849, 0.6107], ["O", 0.6949, 0.7467, 0.4813], ["O", 0.7786, 0.9373, 0.6287], ["O", 0.4566, 0.2242, 0.5198], ["O", 0.976, 0.3098, 0.9602], ["Ta", 0.2032, 0.3505, 0.8041], ["O", 0.0225, 0.4453, 0.8134], ["O", 0.5427, 0.2401, 0.9505], ["O", 0.5484, 0.5167, 0.4704], ["O", 0.3756, 0.3803, 0.4423], ["O", 0.1049, 0.0523, 0.6088], ["Ta", 0.239, 0.9681, 0.5947], ["Ta", 0.9584, 0.7842, 0.7408], ["Ta", 0.5286, 0.5843, 0.6292], ["O", 0.2096, 0.3232, 0.7349], ["O", 0.525, 0.475, 0.7711], ["Ta", 0.071, 0.231, 0.7221], ["O", 0.8736, 0.8484, 0.9823], ["O", 0.6979, 0.992, 0.9486], ["O", 0.6282, 0.6978, 0.7782], ["O", 0.91, 0.1554, 0.7353], ["O", 0.6654, 0.7219, 0.9123], ["O", 0.4308, 0.31, 0.8788], ["Y", 0.2323, 0.6836, 0.7718], ["O", 0.8715, 0.3858, 0.4525], ["O", 0.1454, 0.0717, 0.7191], ["O", 0.218, 0.4046, 0.8614], ["O", 0.9619, 0.4268, 0.5852], ["O", 0.5437, 0.619, 0.8486], ["O", 0.633, 0.6346, 0.9947], ["O", 0.9639, 0.3765, 0.7343], ["O", 0.2266, 0.9903, 0.8079], ["Y", 0.6049, 0.9704, 0.8919], ["O", 0.9355, 0.7876, 0.8898], ["Y", 0.1377, 0.666, 0.9047], ["O", 0.1625, 0.6426, 0.6184], ["Ta", 0.6133, 0.3309, 0.6776], ["O", 0.0328, 0.5307, 0.4892], ["O", 0.2277, 0.8325, 0.5575], ["Ta", 0.5918, 0.1378, 0.5078], ["O", 0.1191, 0.1306, 0.983], ["O", 0.8614, 0.8917, 0.4417], ["O", 0.2406, 0.2105, 0.4771], ["O", 0.7506, 0.5097, 0.5499], ["O", 0.6751, 0.4201, 0.6264], ["Ta", 0.9, 0.3922, 0.9156], ["Ta", 0.1286, 0.8716, 0.5091], ["O", 0.8671, 0.9182, 0.7228], ["Y", 0.8473, 0.7603, 0.6508], ["O", 0.8007, 0.5011, 0.7814], ["Ta", 0.225, 0.7148, 0.6653], ["O", 0.2051, 0.8385, 0.8736], ["O", 0.4908, 0.9986, 0.8254], ["O", 0.8994, 0.7658, 0.7971], ["O", 0.3394, 0.0583, 0.884], ["O", 0.2609, 0.9738, 0.9566], ["O", 0.714, 0.1831, 0.7798], ["O", 0.2594, 0.5948, 0.7068], ["O", 0.895, 0.0263, 0.8088], ["O", 0.8624, 0.1705, 0.5969], ["Ta", 0.8188, 0.5028, 0.602], ["O", 0.3899, 0.8038, 0.8005], ["Y", 0.0535, 0.6067, 0.5576], ["Y", 0.371, 0.4322, 0.7281], ["O", 0.2787, 0.8224, 0.7204], ["O", 0.0051, 0.6068, 0.7548]]}, "definitions": "The barrier for holes is the channel's valence edge less the insulator's, and that for electrons is the insulator's conduction edge less the channel's. By our own rule, the glass's valence edge passes over one filled level for every 20 anions, which in oxides usually puts it 0.2 to 0.7 eV under the highest, and with nitrogen can put it further. Its conduction edge passes over up to as many empty levels that are spread over fewer than ten atoms.", "run_times": ["r²SCAN and HSE06 on the channel's crystal in our DFT code (8 atoms): 40 s on 16 vCPUs (AMD EPYC).", "melt, quench and vibrations of the glass with PET-MAD, 6 runs (96 atoms): 1,650 to 1,811 s each on 4 vCPUs (AMD EPYC).", "r²SCAN relaxation of the glass in our DFT code, 6 runs (96 atoms): 253 to 549 s each on 16 vCPUs (AMD EPYC, Intel Xeon).", "levels of the glass in our DFT code, once with HSE06 and twice with dielectric-dependent PBE0, 6 runs (96 atoms): 205 to 773 s each on 16 vCPUs (AMD EPYC, Intel Xeon).", "melt and quench of the insulator on the channel with PET-MAD, 10 runs (219 atoms): 651 to 1,032 s each on 16 vCPUs (AMD EPYC, Intel Xeon).", "r²SCAN relaxation of the stack in our DFT code, 10 runs (219 atoms): 188 to 1,100 s each on 16 vCPUs (AMD EPYC, Intel Xeon)."]}